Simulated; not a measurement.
{"formula": "CaAu3AlSn", "space_group": "C2/c", "property": "plasma frequency and Fermi velocity", "method": {"name": "r²SCAN", "program": "The DFT code and BoltzTraP2 26.3.1", "known_error": "In our tests on 28 metals, its plasma frequencies missed the measured ones by 13% in the median and were mostly too high, most of all in the magnets Fe and FeSn, at 1.7 and 2.6 times the measured."}, "notes": ["BoltzTraP2 interpolated the bands from 5314 irreducible k-points. The sums over the Fermi surface are at 300 K, without spin–orbit coupling. The plasma frequency is Drude's, unscreened. All electrons are taken to have one mean free path λ, which isn't calculated. Correlations that make electrons heavier are left out."], "structure": {"cell": {"a": 6.49, "b": 14.207, "c": 5.967, "beta": 108.5}, "sites": [["Ca", "4e", 0, 0.2296, 0.25], ["Au", "4e", 0, 0.8047, 0.25], ["Au", "8f", 0.2137, 0.4257, 0.4223], ["Al", "4e", 0, 0.9864, 0.25], ["Sn", "4e", 0, 0.6119, 0.25]], "relaxed_in": "r²SCAN", "starting_structure": "a calculated one from the Alexandria database"}, "values": {"plasma_frequency_eV": 3.92, "rms_fermi_velocity_1e5_m_per_s": 6.5, "resistivity_times_mean_free_path_1e-16_ohm_m2": 22.5, "lowest_plasma_frequency_eV": 2.98, "highest_plasma_frequency_eV": 5.04, "resistivity_times_mean_free_path_along_best_axis_1e-16_ohm_m2": 14.9, "resistivity_times_mean_free_path_along_worst_axis_1e-16_ohm_m2": 34.9}, "ground_state": {"method": "r²SCAN", "program": "dft", "energy_above_hull_meV_per_atom": 112, "magnetic_order": "none"}, "notes_on_the_results": {"notes": ["The plasma frequency is 5.04 eV at 3° from [10−1], 3.43 along b and 2.98 at 2° from [101], with a root mean square of 3.92. On their own k-mesh, these sums have 0.30 states per eV and atom at the Fermi level.", "The resistivity times λ is 14.9 × 10⁻¹⁶ Ω m² at 3° from [10−1], 26.7 along b and 34.9 at 2° from [101], with a harmonic mean of 22.5."]}, "run_times": {"this_property": ["r²SCAN single point with band energies, 14 runs (12 atoms, 192 k-points): from 15 s (bands at 250 k-points) to 76 s (bands at 1,063 k-points) on 16 vCPUs, summing to 9.5 min.", "BoltzTraP2, band interpolation and Boltzmann transport, 4 runs (12 atoms, 5 bands): from 3 s (104 irreducible k-points) to 14 s (1,788 irreducible k-points) on 4 vCPUs (AMD EPYC), summing to 25 s.", "BoltzTraP2, band interpolation and Boltzmann transport (12 atoms, 5 bands, 5,314 irreducible k-points): 64 s on 32 vCPUs (Intel Xeon).", "Together these used 3.1 vCPU-hours."]}}